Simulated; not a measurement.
{"formula": "SrCaSiS4", "space_group": "P2_1/m", "property": "relaxed structure and formation energy", "method": {"name": "r²SCAN", "program": "dft", "known_error": "On compounds other than oxides and halides in our tests, it missed measured formation enthalpies by 0.06 eV per atom and volumes by 1.6% on average. Its competing phases and elements may have used any of our builds. Put on one zero, their energies agreed within 0.13 meV per atom in nine of ten, but about one magnetic run in fifty ended in another state."}, "notes": ["A learned potential took the relaxation's first steps, and DFT finished it. No distortion of lower symmetry was looked for, except any that an order of spins or orbitals brings, so the crystal may be unstable against one.", "The hull is built from a list of measured and predicted phases of these elements, in the same method. Most of those were relaxed by a learned potential and then loosely by DFT, which in a few left the potential's cell as it was.", "A label such as S1 counts that element's sites, in the structure's order.", "Our list of phases has no other structure of this formula, so none was compared.", "The gap in r²SCAN is typically 20 to 30% too narrow, by our tests."], "structure": {"cell": {"a": 6.512, "b": 6.625, "c": 8.016, "beta": 107.67}, "sites": [["Sr", "2e", 0.2359, 0.25, 0.4332], ["Ca", "2e", 0.2757, 0.25, 0.9479], ["Si", "2e", 0.7278, 0.25, 0.8103], ["S", "2e", 0.9121, 0.25, 0.0754], ["S", "2e", 0.9187, 0.25, 0.6375], ["S", "4f", 0.4888, 0.502, 0.2447]], "relaxed_in": "r²SCAN", "before_relaxation": {"source": "a calculated one from the Alexandria database", "space_group": "P2_1/m", "cell": {"a": 6.549, "b": 6.66, "c": 8.056, "beta": 107.62}, "sites": [["Sr", "2e", 0.2372, 0.25, 0.4334], ["Ca", "2e", 0.2749, 0.25, 0.9479], ["Si", "2e", 0.7291, 0.25, 0.8108], ["S", "2e", 0.9129, 0.25, 0.0758], ["S", "2e", 0.9201, 0.25, 0.6379], ["S", "4f", 0.4881, 0.5021, 0.2445]]}}, "values": {"formation_energy_eV_per_atom": -1.784, "energy_above_hull_meV_per_atom": 11, "cohesive_energy_eV_per_atom": 4.69, "band_gap_eV": 3.09, "gap_is_direct": false, "least_direct_gap_eV": 3.33, "density_g_per_cm3": 2.86, "volume_Å3_per_atom": 23.54, "magnetic_order": "none", "dimensions_of_bonding": 3, "is_polar": false, "nearest_neighbours_Å": {"Si–S": 2.1, "Ca–S": 2.84, "Sr–S": 3.0}, "neighbours": {"Sr": "8 S at 3.00 to 3.46 Å", "Ca": "8 S (6 at 2.84 to 2.98 and 2 at 3.52 Å) and 2 Si at 3.40 and 3.44 Å [1 more S at 3.96 Å]", "Si": "4 S (1 at 2.10 and 3 at 2.12 Å) [SiS₄ tetrahedron, angles 101 to 113°]", "S1": "1 Si at 2.10 Å, 3 Ca (1 at 2.85 and 2 at 3.52 Å) and 1 Sr at 3.00 Å", "S2": "1 Si at 2.12 Å, 1 Ca at 2.84 Å and 3 Sr (1 at 3.00 and 2 at 3.46 Å)", "S3": "1 Si at 2.12 Å, 2 Ca at 2.89 and 2.98 Å and 2 Sr at 3.05 and 3.13 Å"}, "shortest_distances_of_other_pairs_Å": {"Sr–Si": 3.68, "Sr–Ca": 3.98}, "lowest_mixture_of_other_formulas": [{"formula": "Ca2SiS4", "space_group": "Pnma", "share_of_atoms": 0.5, "formation_energy_eV_per_atom": -1.772, "structure_is_from": "the Materials Project"}, {"formula": "Sr2SiS4", "space_group": "P2_1/m", "share_of_atoms": 0.5, "formation_energy_eV_per_atom": -1.819, "structure_is_from": "the Materials Project"}], "energy_above_that_mixture_meV_per_atom": 11}, "notes_on_the_results": {"notes": ["Through its 8 S, Sr shares faces with 2 Ca, edges with 4 Sr, 2 Ca and 3 Si, and corners with 2 Sr, 4 Ca and 2 Si. Through its 8 S, Ca shares faces with 2 Sr, edges with 2 Sr, 4 Ca and 4 Si, and corners with 4 Sr and 2 Ca. Through its 4 S, Si shares edges with 3 Sr and 4 Ca, and corners with 2 Sr.", "The formation energy is relative to fcc Sr (ferromagnetic in r²SCAN, unlike the real metal; the moments lower that metal by about 8 meV per Sr atom), fcc Ca, diamond Si and orthorhombic S₈.", "No moments survive from a start with parallel spins.", "The band gap is indirect, from Γ to the zone-boundary point k = (0.5, 0, 0). The least direct gap lies at the zone-boundary point k = (0.5, 0, 0). Here k is in the reciprocal axes of the conventional cell."]}, "run_times": {"relaxation_and_ground_state": ["The learned potential PET-MAD, first guess at the structure, which DFT may not use (14 atoms): 13 s on 4 vCPUs (Intel Xeon).", "r²SCAN single point, 2 runs (14 atoms): 12 s (30 k-points, spin-polarised) and 20 s (120 k-points) on 4 vCPUs (AMD EPYC).", "r²SCAN relaxation (14 atoms, 30 k-points, 5 steps): 8 s on 16 vCPUs (AMD EPYC).", "r²SCAN single point with band energies (14 atoms, 30 k-points, bands at 76 k-points): 11 s on 16 vCPUs (AMD EPYC).", "r²SCAN single point with band energies (14 atoms, 30 k-points, bands at 31 k-points): 15 s on 4 vCPUs (AMD EPYC).", "Together these used 9.1 vCPU-minutes."]}}